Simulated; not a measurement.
{"series": "Ni(CH3N(CH3)CH2C(CH3)O)*, on the clean faces of conductors", "what_changes": "the face", "about": "These values are gathered from the members' own records, and the series may have further members that aren't given here. A pair of members is compared in the methods that have both. The methods disagree on it if two put it in opposite orders, each by more than any stated margin, and it's otherwise too close to tell if one is within that margin. Signs are counted likewise. A percentage is null where the mean size is within the margin. Agreement between methods doesn't show that they're right.", "quantities": [{"quantity": "the energy of Ni(solid) + 5 CH4(g) + H2O(g) + NH3(g) → Ni(CH3N(CH3)CH2C(CH3)O)* + 7 H2(g), in eV", "methods_and_checks": ["Plane-wave PAW DFT. rev-vdW-DF2 made the structures and vibrations, from starts that learned potentials proposed, and r²SCAN+rVV10, optB88-vdW and RPBE are single points on those structures. optB88-vdW is close kin to rev-vdW-DF2, so their agreement shows little, and RPBE has no dispersion, so it binds large fragments too weakly. A star marks what is adsorbed. Each fragment is alone in its cell on a clean face, where a film that grows is crowded and rough. Energies are electronic, with no zero-point energy unless they say so. Against 9 binding energies of H, O and small molecules on Ru, Rh and Ir, derived from measurements, the mean absolute error was 0.33 eV (29% of the mean size) in rev-vdW-DF2, 0.49 (43%) in r²SCAN+rVV10, 0.33 (29%) in optB88-vdW and 0.29 (25%) in RPBE. In rev-vdW-DF2, all of them were too strong. RPBE's error is mostly that of NH₃ and two alkanes, which it binds too weakly or not at all. In rev-vdW-DF2, 7 differences between them of over 0.2 eV (0.61 on average) were 25% off, and 100% had the right sign. So rev-vdW-DF2 missed our pass mark (0.2 eV and 25%, with differences under 50% off and 85% right in sign). Trends between faces are barely tested. No measured case had a halogen, a precursor or a large ligand, or was on Mo or a compound. In all 26 whole reactions that were checked against tabulated enthalpies (of metal halides, carbonyls and RuO₄), all four methods put the way from the gaseous precursor to the film too far uphill, by a mean 1.6 to 1.9 eV a molecule (47% to 57% of the mean size). Their spread doesn't show this error, and how it's shared among the steps is unknown."], "members": [{"member": "Ni(111)", "rev-vdW-DF2": 4.62, "r²SCAN+rVV10": 5.1, "optB88-vdW": 4.37, "RPBE": 6.68}, {"member": "NiAl(100)", "rev-vdW-DF2": 2.22, "r²SCAN+rVV10": 2.82, "optB88-vdW": 1.96, "RPBE": 4.49}, {"member": "NiAl(110)", "rev-vdW-DF2": 4.5, "r²SCAN+rVV10": 5.13, "optB88-vdW": 4.27, "RPBE": 6.64}, {"member": "NiSi(010)", "rev-vdW-DF2": 2.29, "r²SCAN+rVV10": 2.52, "optB88-vdW": 2.18, "RPBE": 4.89}, {"member": "NiSi(111)", "rev-vdW-DF2": 2.52, "r²SCAN+rVV10": 2.88, "optB88-vdW": 2.36, "RPBE": 4.97}, {"member": "NiSi₂(111)", "rev-vdW-DF2": 3.12, "r²SCAN+rVV10": 3.67, "optB88-vdW": 2.98, "RPBE": 5.48}, {"member": "Ni₂Al₃(10-11)", "rev-vdW-DF2": 2.48, "r²SCAN+rVV10": 3.12, "optB88-vdW": 2.21, "RPBE": 4.69}, {"member": "δ-Ni₂Si(100)", "rev-vdW-DF2": 3.39, "r²SCAN+rVV10": 3.83, "optB88-vdW": 3.25, "RPBE": 5.74}], "agreement": {"margin": 0.05, "all methods but RPBE": {"on_each_member's_sign": {"agree": 8, "disagree": 0}, "on_each_pair's_order": {"agree": 24, "disagree": 2, "too_close_to_tell": 2}}, "all methods": {"on_each_member's_sign": {"agree": 8, "disagree": 0}, "on_each_pair's_order": {"agree": 24, "disagree": 3, "too_close_to_tell": 1}}, "r²SCAN+rVV10 against rev-vdW-DF2": {"on_each_member's_sign": {"agree": 8, "disagree": 0}, "on_each_pair's_order": {"agree": 25, "disagree": 1, "too_close_to_tell": 2}, "mean_difference": 0.491, "mean_absolute_difference_as_percent_of_the_mean_size": 15.6, "mean_absolute_difference_in_changes_between_members_as_percent_of_their_mean_size": 15.3}, "optB88-vdW against rev-vdW-DF2": {"on_each_member's_sign": {"agree": 8, "disagree": 0}, "on_each_pair's_order": {"agree": 26, "disagree": 0, "too_close_to_tell": 2}, "mean_difference": -0.195, "mean_absolute_difference_as_percent_of_the_mean_size": 6.2, "mean_absolute_difference_in_changes_between_members_as_percent_of_their_mean_size": 6.8}, "RPBE against rev-vdW-DF2": {"on_each_member's_sign": {"agree": 8, "disagree": 0}, "on_each_pair's_order": {"agree": 25, "disagree": 1, "too_close_to_tell": 2}, "mean_difference": 2.3, "mean_absolute_difference_as_percent_of_the_mean_size": 73.3, "mean_absolute_difference_in_changes_between_members_as_percent_of_their_mean_size": 18.8}}}]}